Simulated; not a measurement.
{"material": "amorphous Sn₇₁In₂₀Ga₉ oxide", "nominal_atomic_percent": {"Ga": 3.15, "In": 7.01, "O": 64.97, "Sn": 24.87}, "how_its_cells_were_made": "The learned potential PET-MAD-S 1.6 cooled 6 melts of about 100 atoms (starting temperature 3400 to 3800 K) at 75 to 84 K/ps, with its pressure corrected to DFT's, to 45% of their starting temperature, and then to 300 K in a few ps. VASP, in r²SCAN+rVV10 without spin, then relaxed each glass's atoms and volume at 0 K. Springs kept the hot anions from pairing. So fast a quench leaves more disorder than a real glass has, and the composition may really crystallise or unmix.", "cell": "Number 6 of 6. One cell's values scatter about the glass's.", "atoms_in_the_cell": {"Ga": 3, "In": 7, "O": 63, "Sn": 24}, "structure": {"method": "A learned potential's quench, last relaxed in r²SCAN+rVV10 by our DFT code.", "cubic_cell_side_angstrom": 10.728, "positions_angstrom": {"Ga": [[9.1, 1.95, 1.32], [0.74, 1.38, 2.81], [2.41, 0.46, 8.52]], "In": [[6.25, 3.34, 6.07], [7.94, 1.24, 9.0], [10.52, 5.93, 9.97], [1.64, 3.82, 1.02], [5.66, 5.82, 7.89], [4.94, 8.1, 3.8], [9.98, 9.58, 0.66]], "O": [[9.96, 8.32, 9.46], [9.78, 7.2, 4.7], [2.79, 2.1, 9.34], [3.69, 4.53, 8.29], [2.75, 9.04, 7.5], [7.8, 2.66, 7.55], [6.28, 5.86, 1.04], [6.16, 4.13, 9.31], [1.51, 7.04, 9.37], [7.23, 2.94, 4.34], [9.37, 8.26, 2.22], [3.2, 6.15, 1.01], [1.68, 5.81, 3.91], [2.4, 1.54, 6.83], [6.37, 0.44, 5.6], [6.17, 1.28, 10.2], [7.73, 5.92, 3.43], [3.79, 10.06, 4.98], [9.43, 2.26, 3.2], [5.05, 5.06, 6.03], [8.12, 10.2, 8.04], [4.77, 0.17, 2.13], [1.98, 4.64, 6.17], [9.21, 1.29, 5.8], [0.16, 2.78, 7.43], [1.37, 4.42, 9.64], [2.43, 0.9, 2.02], [9.19, 4.26, 9.45], [7.27, 6.47, 9.09], [4.36, 7.01, 9.05], [5.03, 2.4, 7.41], [1.26, 1.91, 4.43], [8.81, 6.34, 0.45], [0.65, 10.65, 8.07], [4.88, 9.39, 0.04], [10.39, 10.63, 2.56], [8.37, 9.78, 4.57], [6.41, 8.68, 2.39], [7.52, 5.12, 6.64], [0.6, 5.68, 1.27], [6.49, 7.89, 5.2], [3.61, 7.35, 5.32], [5.53, 3.03, 2.05], [9.18, 0.77, 10.61], [4.34, 0.15, 8.09], [10.34, 5.63, 7.44], [4.44, 2.29, 4.77], [3.43, 8.36, 2.4], [1.24, 8.78, 1.04], [9.6, 4.57, 5.07], [0.99, 7.6, 6.51], [6.07, 8.63, 7.87], [0.58, 10.01, 5.41], [7.73, 9.05, 0.12], [8.28, 3.68, 1.33], [8.48, 7.94, 6.92], [0.28, 2.35, 1.26], [1.26, 8.34, 3.72], [7.64, 0.74, 2.17], [4.7, 5.88, 3.43], [3.86, 3.94, 0.07], [2.57, 9.87, 9.87], [3.0, 3.71, 2.65]], "Sn": [[6.37, 10.37, 1.05], [8.04, 1.05, 4.21], [4.68, 4.8, 1.76], [0.41, 5.9, 5.57], [2.03, 3.44, 7.86], [10.15, 9.09, 3.92], [4.35, 9.02, 8.85], [4.79, 2.67, 9.42], [8.56, 4.07, 3.36], [1.74, 7.11, 2.17], [4.34, 0.87, 6.17], [3.01, 5.74, 9.77], [0.42, 1.17, 6.08], [3.07, 9.87, 1.15], [3.44, 5.37, 4.9], [7.25, 9.49, 6.3], [8.02, 6.61, 5.41], [4.06, 1.94, 2.84], [2.27, 8.82, 5.47], [7.57, 4.91, 10.49], [7.95, 8.32, 8.91], [7.68, 7.29, 1.78], [0.9, 8.62, 8.29], [9.22, 4.01, 7.41]]}}, "density": {"method": "The volume that VASP's r²SCAN+rVV10 gave after the learned potential's quench.", "known_error": "It was 4% from the measured density (root mean square) in 45 oxide glasses and dense films.", "g_per_cm3": 6.55}, "thermal_conductivity": {"method": "Calculated by the harmonic theory of Allen and Feldman, in r²SCAN+rVV10 without spin, by our plane-wave PAW DFT code. That relaxed the cell's atoms again at its volume, to 0.003 eV/Å, and found its force constants by perturbation theory, at 500 eV and Γ. They were interpolated to 4×4×4 wavevectors, with the long-ranged forces of the Born charges. A mode's diffusivity sums its couplings to the others by the heat flux, and we gave that sum's delta function a Gaussian's standard deviation of 1.1 meV, which is four spacings of the lower half of the modes. The modes have Bose–Einstein statistics, and the structure is frozen at every temperature. Anharmonicity, the long free paths of sound waves, any electrons' heat and a film's interfaces are left out.", "known_error": "It usually reads low, and it failed its check on films. For about 55 bulk oxide glasses at room temperature, it gave a median 0.8 of the measured value, and 0.65 to 1.1 for eight in ten. About a quarter of those were measured as diffusivities, which we multiplied by our own heat capacities. For 19 oxide and nitride films the median was 0.8 too, but that range was 0.5 to 1.6, and it predicted the changes between one laboratory's films no better than assuming none. In–Zn and In–Ga–Zn oxides read 0.45 to 0.75, and no oxide of Hf or Zr could be checked. Other temperatures are nearly unchecked, and the cold values can be much lower still, as Si₃N₄'s was at 100 K.", "at_300_k_w_per_m_k": 0.832, "along_x_y_and_z_at_300_k_w_per_m_k": [0.853, 0.843, 0.801], "by_temperature_w_per_m_k": {"100 K": 0.446, "150 K": 0.598, "200 K": 0.705, "250 K": 0.78, "300 K": 0.832, "400 K": 0.897, "500 K": 0.933, "600 K": 0.954}}, "dielectric_response": {"method": "Perturbation theory in r²SCAN+rVV10 by our DFT code, on a shifted 2×2×2 mesh, with the ions' part from the harmonic modes at Γ. One soft mode can dominate that part in a cell.", "known_error": "These weren't themselves checked against measurements. In 356 oxide cells both constants were a median 2% above those of a method in VASP, whose static constant erred by about 25% against measured oxides. That one was 1.6 to 1.8 times too high for five of nine films with much La or Zr, and only 0.4 to 0.6 of the four highest measured constants, those of Nb₂O₅, SrTa₂O₆, LaLuO₃ and a bismuth borate.", "electronic_dielectric_constant": 4.34, "static_dielectric_constant": 14.7, "mean_born_charges_e": {"Ga": 2.99, "In": 3.43, "O": -2.09, "Sn": 4.11}}, "run_times": ["r²SCAN+rVV10 relaxation, perturbation theory with a field and Allen–Feldman sums in our DFT code (97 atoms): 610 s on 16 vCPUs (AMD EPYC)."]}